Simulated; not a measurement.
{"formula": "YZr2Ag", "space_group": "P4mm", "property": "electric field gradients and quadrupole couplings", "method": {"name": "r²SCAN", "program": "dft", "known_error": "In our tests on 74 crystals, none a known magnet or with a U, 83 quadrupole couplings lay typically 10% from the measured ones, but small ones can be far off, and in four salts with nearly degenerate d orbitals Fe's Mössbauer splittings were mostly 1.6 to 3 times too large."}, "notes": ["The gradients are for atoms at rest. Vzz is the tensor's principal value of largest size. A coupling is the size of eQVzz/h, for the isotope's tabulated quadrupole moment Q (Stone, IAEA, INDC(NDS)-0833, 2021). A site's number counts its element's sites in the structure's order.", "The gradients are those of the magnetic state, whose order, uneven filling of the orbitals or slight distortion can give a site a gradient or an asymmetry that the structure's symmetry forbids. Where it makes a site's atoms differ, the largest is given. An NQR line leaves out the hyperfine field of that order, which would split it."], "caution": "Some of these results are doubtful; see the notes after them.", "structure": {"cell": {"a": 3.332, "c": 8.532}, "sites": [["Y", "1a", 0, 0, 0], ["Zr", "1a", 0, 0, 0.4637], ["Zr", "1b", 0.5, 0.5, 0.7056], ["Ag", "1b", 0.5, 0.5, 0.2489]], "relaxed_in": "r²SCAN", "starting_structure": "a calculated one from the Alexandria database"}, "values": {"sites": {"Y": {"Vzz_1e21_V_per_m2": -4.72, "asymmetry": 0.0}, "Zr1": {"Vzz_1e21_V_per_m2": 2.32, "asymmetry": 0.0, "Vzz_axis": "along c", "isotope": "91Zr", "quadrupole_coupling_size_MHz": 9.86, "highest_NQR_line_MHz": 2.96}, "Zr2": {"Vzz_1e21_V_per_m2": 0.16, "asymmetry": 0.0, "Vzz_axis": "along c", "isotope": "91Zr", "quadrupole_coupling_size_MHz": 0.67, "highest_NQR_line_MHz": 0.201}, "Ag": {"Vzz_1e21_V_per_m2": -4.38, "asymmetry": 0.0}}}, "ground_state": {"method": "r²SCAN", "program": "dft", "energy_above_hull_meV_per_atom": 108, "magnetic_order": "ferromagnetic", "kind_of_order_is_decided_in_this_method": false}, "notes_on_the_results": {"notes": ["At Zr2, a coarser mesh of k-points changes the gradient by 6%.", "At Y and Ag, a coarser mesh of k-points may change the gradient by up to a quarter, or by 0.04 × 10²¹ V/m² where it is small.", "The remaining notes are on the crystal's structure and ground state.", "The magnetic order is undecided, since the lowest states are too close to rank with confidence. DFT often gives a metal weak moments that the real one lacks, so this one's may not be real."]}, "run_times": {"this_property": ["r²SCAN single point with electric field gradients, 2 runs (4 atoms, spin-polarised): 24 s (4,046 k-points) and 60 s (10,368 k-points) on 16 vCPUs (AMD EPYC)."]}}